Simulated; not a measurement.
{"formula": "Pa3Sb4", "space_group": "I-43d", "property": "electron–phonon coupling and superconductivity", "method": {"name": "An attempt at harmonic phonons and their coupling to the electrons by linear response in r²SCAN, without spin–orbit coupling, and then at the isotropic Eliashberg equations, with an assumed μ* of 0.13, the conventional value (arXiv:cond-mat/9604124), which we take at the phonons' root mean square energy", "program": "dft", "known_error": "In our tests on 39 superconductors it gave 0.3 to 5.5 times the measured transition temperature, and typically 1.3 times, on 20 its λ was typically 1.5 times the value inferred from experiment, and a few metals that hardly superconduct, or don't, got transitions of up to 12 K, but no crystal in those tests has f electrons among its bands."}, "notes": ["r²SCAN treats the f electrons of Pa as ordinary band electrons, which is wrong where they are nearly localised. Their repulsion, which is left out, makes them heavier, and can break pairs or bind them without phonons, so the real heat capacity and transition may be quite different. Spin–orbit coupling is left out, which may matter with Pa.", "The second relaxation and the linear response have no dispersion forces.", "The remaining notes are on the crystal's structure and ground state.", "Few compounds of Pa have been made, so a missing competing phase is likelier than usual.", "A partly filled 5f shell has several states in r²SCAN, and a calculation can end in one that is up to 0.1 eV per atom above the lowest, with another gap and another ranking of the magnetic orders. In our tests, r²SCAN's volumes for metals with moments on uranium, plutonium or americium ran from 6% too small to 15% too large.", "The ground state's moments on protactinium are the spins alone, without the orbital moments that spin–orbit coupling brings. The real moments on protactinium, and their order, may be quite different, and in many such metals they vanish.", "DFT can miss strong correlation in the 5f bands of protactinium, so the real states at the Fermi level may be quite different.", "r²SCAN+rVV10 can give a metal moments that are too large, or that the real one lacks, and can choose the wrong order."], "caution": "The crystal's structure or ground state is in some doubt; see the notes after the results.", "structure": {"cell": {"a": 9.157}, "sites": [["Pa", "12a", 0.375, 0, 0.25], ["Sb", "16c", 0.0793, 0.0793, 0.0793]], "relaxed_in": "r²SCAN+rVV10", "starting_structure": "a calculated one from the Materials Project"}, "values": {"electron_phonon_coupling_lambda": null, "superconducting_temperature_K": null}, "ground_state": {"method": "r²SCAN+rVV10", "program": "dft", "energy_above_hull_meV_per_atom": 0, "magnetic_order": "ferromagnetic"}, "notes_on_the_results": {"notes": ["No value is given. The ground state has moments, which a run in PBEsol didn't keep, and this calculation is of the crystal without them.", "Its Fermi surface has features that are too fine for the mesh. There were 3 runs, in which the phonons' mesh, the k-points and the Fermi surface's mesh stood for supercells of the following widths. At 16, 32 and 95 Å, the Fermi surface wasn't well resolved, and λ was 0.32. At 16, 32 and 127 Å, the same happened. At 16, 32 and 174 Å, the same happened. No larger mesh was tried, by our limits on a calculation's memory and time. The run's numbers follow all the same. They may be far off.", "The DFT code relaxed the crystal again in r²SCAN, where its volume is 0.4% smaller. Linear response gave its harmonic phonons and their coupling to the electrons, on a mesh that stands for a supercell 16 Å wide. The electrons' smearing of 0.4 eV, with which the phonons were calculated, can hide a weak charge-density wave. For the sums over the Fermi surface, the phonons and their coupling were interpolated onto a much denser mesh.", "Coupling: λ = 0.32, with 2.71 states per eV per atom at r²SCAN's Fermi level. The density of states is averaged over much less than 0.1 eV, and a mean over that range differs from it. The phonons that couple have a logarithmic mean of 10.8 meV and a root mean square of 12.5 meV, so λ⟨ω²⟩ = 49 meV². That product goes inversely as the mass of the atoms that move, so it weighs light atoms most, and compares the strength of scattering only between crystals of like masses. The highest phonon is 19.6 meV.", "Phonons under 10.5 meV give half of λ. By wavevector, the 46% of the zone that couples most strongly gives half. The three lowest of the 42 branches give 8%. By the atoms that move, Pa gives 0.18 and Sb gives 0.14.", "Transition: the isotropic Eliashberg equations give none down to 0.1 K with an assumed repulsion of μ* = 0.13, or even 0.10.", "The coupling makes the electrons 1 + λ = 1.32 times as heavy, and with that their heat capacity over the temperature is γ = 58.97 mJ/(mol K²) per formula unit. The bands alone give a plasma energy of E = 1.7 eV and a Fermi speed of v = 0.11 × 10⁶ m/s, in the mean over directions. With no isotropic transition, no gap, penetration depth or coherence length is given.", "With an eighth of the points on the mesh for the Fermi surface, λ comes out 1% higher. The density of states on the mesh for the Fermi surface is 21% above the converged one, so λ is probably about as much too high. The figure that is given for the states at the Fermi level is the converged one, and not the mesh's. These numbers are from the run at 16, 32 and 174 Å.", "The remaining notes are on the crystal's structure and ground state.", "Spin–orbit coupling takes the ground state's density of states at the Fermi level from 1.41 to 1.78 per eV per atom. So large a change may come from a sharp peak, and is then unreliable."]}, "run_times": {"this_property": ["r²SCAN single point, 2 runs (14 atoms): 17 s (3×3×3 k-mesh) and 57 s (7×7×7 k-mesh) on 4 vCPUs (Intel Xeon).", "r²SCAN relaxation (14 atoms, 5×5×5 k-mesh, 4 steps): 17 s on 16 vCPUs (Intel Xeon).", "r²SCAN DFPT electron–phonon coupling with its ground state, Boltzmann resistivity and Eliashberg equations, 3 runs (14 atoms, 4×4×4 k-mesh, 2×2×2 q-mesh): from 28 min (16×16×16 fine k- and q-mesh) to 38 min (22×22×22 fine k- and q-mesh) on 60 vCPUs (Intel Xeon), summing to 94 min.", "Together these used 94 vCPU-hours."]}}